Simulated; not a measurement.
{"formula": "YMg", "space_group": "Pm-3m", "property": "the elastic constants, and the bulk, shear and Young's moduli", "method": {"name": "small strains, starting from the crystal as relaxed in vdW-DF3-opt2", "program": "VASP 6.6.1", "run_in": "vdW-DF3-opt2", "as_run": ["VASP strained the relaxed crystal, in vdW-DF3-opt2."], "in_general": "The cell is strained slightly along each independent direction, its atoms are relaxed, and the elastic constants are read from the stresses, in the ground state's own method and magnetic order. The moduli are Hill's means for a dense polycrystal at 0 K. They say how a perfect crystal gives at first, and nothing of when it yields or breaks. Our DFT code, VASP or ABINIT gives the forces and stresses, and our own scripts fit the constants to them. Outside our DFT code they also relax the atoms, and they correct VASP's stress for its cutoff."}, "notes": ["VASP strained the relaxed crystal, in vdW-DF3-opt2."], "caution": "Some of these results are doubtful; see the notes after them.", "structure": {"cell": {"a": 3.769}, "sites": [["Y", "1a", 0, 0, 0], ["Mg", "1b", 0.5, 0.5, 0.5]], "relaxed_in": "vdW-DF3-opt2", "starting_structure": "a measured one from the Crystallography Open Database"}, "values": {"bulk_modulus_in_GPa": 42, "shear_modulus_in_GPa": 21, "Young's_modulus_in_GPa": 54}, "notes_on_the_results": {"notes": ["Elastic constants in GPa (atoms relaxed under strains of about 2%): C₁₁ = 52.5, C₁₂ = 36.3, C₄₄ = 39.3.", "A polycrystal, by Hill's mean: bulk modulus 41.7 GPa, shear modulus 21.1 GPa, Young's modulus 54.1 GPa, Poisson's ratio 0.28. The crystal is so anisotropic that the mean is only a rough guide, since Reuss's and Voigt's bounds put the shear modulus between 15.4 and 26.8 GPa."]}, "run_times": {"this_calculation": ["The learned potential PET-OMat, finite-difference Hessian to precondition DFT's relaxation, 2 runs (2 atoms): 1 s each on 4 vCPUs (AMD EPYC).", "VASP, vdW-DF3-opt2 relaxation in a fixed cell for the elastic constants, 2 runs (2 atoms, 22×22×22 k-mesh, 1 step): 2.8 to 3.5 min each on 16 vCPUs (AMD EPYC).", "Together these used 1.7 vCPU-hours."]}}